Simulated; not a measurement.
{"formula": "Mg3ZrPd4", "space_group": "P4/mmm", "property": "plasma frequency and Fermi velocity", "method": {"name": "r²SCAN", "program": "The DFT code and BoltzTraP2 26.3.1", "known_error": "In our tests on 28 metals, its plasma frequencies missed the measured ones by 13% in the median and were mostly too high, most of all in the magnets Fe and FeSn, at 1.7 and 2.6 times the measured."}, "notes": ["BoltzTraP2 interpolated the bands from 2530 irreducible k-points. The sums over the Fermi surface are at 300 K, without spin–orbit coupling. The plasma frequency is Drude's, unscreened. All electrons are taken to have one mean free path λ, which isn't calculated. Correlations that make electrons heavier are left out."], "structure": {"cell": {"a": 3.117, "c": 13.494}, "sites": [["Mg", "1a", 0, 0, 0], ["Mg", "2g", 0, 0, 0.2392], ["Zr", "1b", 0, 0, 0.5], ["Pd", "2h", 0.5, 0.5, 0.1192], ["Pd", "2h", 0.5, 0.5, 0.3619]], "relaxed_in": "r²SCAN", "starting_structure": "a calculated one from the Alexandria database"}, "values": {"plasma_frequency_eV": 5.24, "rms_fermi_velocity_1e5_m_per_s": 5.7, "resistivity_times_mean_free_path_1e-16_ohm_m2": 11.7, "lowest_plasma_frequency_eV": 4.86, "highest_plasma_frequency_eV": 5.41, "resistivity_times_mean_free_path_along_best_axis_1e-16_ohm_m2": 10.2, "resistivity_times_mean_free_path_along_worst_axis_1e-16_ohm_m2": 16.3}, "ground_state": {"method": "r²SCAN", "program": "dft", "energy_above_hull_meV_per_atom": 15, "magnetic_order": "none"}, "notes_on_the_results": {"notes": ["The plasma frequency is 5.41 eV in the ab plane and 4.86 along c, with a root mean square of 5.24. On their own k-mesh, these sums have 0.53 states per eV and atom at the Fermi level.", "The resistivity times λ is 10.2 × 10⁻¹⁶ Ω m² in the ab plane and 16.3 along c, with a harmonic mean of 11.7."]}, "run_times": {"this_property": ["r²SCAN single point with band energies, 2 runs (8 atoms, 324 k-points): 16 s (bands at 77 k-points) and 24 s (bands at 162 k-points) on 4 vCPUs (AMD EPYC).", "r²SCAN single point with band energies, 8 runs (8 atoms, 324 k-points): from 9 s (bands at 396 k-points) to 17 s (bands at 1,265 k-points) on 16 vCPUs (AMD EPYC), summing to 1.7 min.", "BoltzTraP2, band interpolation and Boltzmann transport, 5 runs (8 atoms, 8 bands): from 9 s (162 irreducible k-points) to 53 s (2,530 irreducible k-points) on 4 vCPUs (AMD EPYC), summing to 1.8 min.", "Together these used 37 vCPU-minutes."]}}